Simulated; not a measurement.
{"formula": "TiP2S6", "space_group": "R3", "property": "dielectric response", "method": {"name": "r²SCAN perturbation theory for the field, and r²SCAN+rVV10 finite displacements for the vibrations, at 0 K", "program": "dft", "known_error": "In our tests against measurements, in r²SCAN, electronic permittivities over 5, in transition metals' compounds, were typically 16% too high (12 crystals), and static ones under 20 in those compounds were 13% off (10, mostly measured at room temperature)."}, "notes": ["In our tests on crystals that have gaps under 1.5 eV and no Pb or Bi, the electronic permittivity was up to 40% off.", "The indices and the reflectance, at normal incidence, hold well below the gap and above the vibrations, and the polarisability is by Clausius and Mossotti's relation. A single permittivity is a mean over directions, and the single index and the reflectance follow from the mean electronic permittivity. The principal indices are listed lowest first, and the birefringence is their spread.", "Tensors have x along a and y in the plane of a and b, and a Born tensor is that of the atom at its site's listed position, with a row for each direction of the field. An element's sites are numbered in the structure's order.", "The listed frequencies are harmonic, at Γ and transverse, with each degenerate set given once. Stability away from Γ wasn't calculated.", "The static permittivity is for a cell that keeps its shape, so it leaves out any part from a piezoelectric strain.", "The remaining notes are on the crystal's structure and ground state.", "The gap in r²SCAN+rVV10 is typically 20 to 30% too narrow, by our tests."], "structure": {"cell": {"a": 6.004, "c": 19.084}, "sites": [["Ti", "3a", 0, 0, 0], ["P", "3a", 0, 0, 0.2764], ["P", "3a", 0, 0, 0.3897], ["S", "9b", 0.0105, 0.3701, 0.7501], ["S", "9b", 0.0117, 0.6396, 0.5829]], "relaxed_in": "r²SCAN+rVV10", "starting_structure": "a calculated one from the Alexandria database"}, "values": {"static_permittivity": 12.1, "electronic_permittivity": 7.48, "ionic_permittivity": 4.59, "refractive_index": 2.73, "principal_refractive_indices": [2.291, 2.931, 2.931], "birefringence": 0.639, "reflectance_below_the_gap": 0.216, "electronic_polarisability_Å3_per_formula_unit": 32.4, "static_permittivity_tensor": [[15.1, 0, 0], [0, 15.1, 0], [0, 0, 5.9]], "electronic_permittivity_tensor": [[8.59, 0, 0], [0, 8.59, 0], [0, 0, 5.25]], "born_charges_e": [{"site": "Ti", "mean": 4.15, "tensor": [[4.7, -0.03, 0], [0.03, 4.7, 0], [0, 0, 3.03]]}, {"site": "P1", "mean": 2.72, "tensor": [[3.81, 1.53, 0], [-1.53, 3.81, 0], [0, 0, 0.54]]}, {"site": "P2", "mean": 2.7, "tensor": [[3.85, -1.52, 0], [1.52, 3.85, 0], [0, 0, 0.39]]}, {"site": "S1", "mean": -1.59, "tensor": [[-2.45, -0.93, 0.62], [-1.11, -1.68, 0.61], [0.17, 0.35, -0.65]]}, {"site": "S2", "mean": -1.6, "tensor": [[-2.75, -0.93, -0.87], [-0.76, -1.37, -0.29], [-0.38, 0.03, -0.68]]}], "infrared_active_frequencies_cm-1": [115, 133, 146, 172, 190, 198, 230, 269, 282, 294, 377, 394, 441, 553, 564, 583], "permittivity_that_each_adds": [0.03, 0.01, 0.0, 1.0, 0.04, 0.37, 0.38, 0.03, 0.0, 1.92, 0.14, 0.0, 0.03, 0.09, 0.56, 0.0], "other_optical_frequencies_cm-1": [], "highest_polar_longitudinal_frequency_cm-1": 599}, "ground_state": {"method": "r²SCAN+rVV10", "program": "dft", "energy_above_hull_meV_per_atom": 0, "magnetic_order": "none"}, "notes_on_the_results": {"notes": ["Of the 4.59 that the ions add to the mean permittivity, 1.92 comes from the vibration at 294 cm⁻¹ (kinetic energy 59% S and 38% Ti), 1.00 from that at 172 cm⁻¹ (89% S) and 0.56 from that at 564 cm⁻¹ (60% P and 40% S). The polar vibrations' mean frequency, weighted by what each adds and taken over inverse squares, is 243 cm⁻¹.", "The lowest optical vibration's kinetic energy is 93% S, and the highest one's 87% P and 13% S."]}, "run_times": {"this_property": ["r²SCAN+rVV10 finite-difference Γ-point phonons with their ground state (9 atoms, 81 k-points): 98 s on 16 vCPUs (Intel Xeon).", "r²SCAN DFPT permittivity and Born charges with their ground state (9 atoms, 81 k-points, further k-points of its own for the field's response): 23 s on 16 vCPUs (Intel Xeon).", "Together these used 32 vCPU-minutes."]}}